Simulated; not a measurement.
{"formula": "GeSi", "space_group": "P-6m2", "property": "spin–orbit splittings at the band edges", "method": {"name": "r²SCAN with spin–orbit coupling", "program": "dft", "known_error": "In our tests on 11 semiconductors with no atom heavier than tellurium, r²SCAN's split-off energies were typically 5% under the measured ones (in Carrier and Wei, arXiv:cond-mat/0403409), while its gaps are usually too narrow, and its spin splittings have had only one test against measurement (Sakano et al., arXiv:1205.3005)."}, "notes": ["The bands, and so the gap, were made self-consistent with spin–orbit coupling, with no atom moved.", "Coordinates of k are in the reciprocal axes of the conventional cell."], "caution": "The crystal's structure or ground state is in some doubt; see the notes after the results.", "structure": {"cell": {"a": 3.907, "c": 6.454}, "sites": [["Ge", "2g", 0, 0, 0.191], ["Si", "2h", "1/3", "2/3", 0.3166]], "relaxed_in": "r²SCAN", "starting_structure": "a calculated one from the Alexandria database"}, "values": {"r²SCAN_gap_without_the_coupling_eV": 0.56, "r²SCAN_gap_with_the_coupling_eV": 0.5, "valence_top_at": "Γ", "conduction_bottom_at": "near k = (0.5, 0, 0.42)", "valence_spin_splitting_meV": 0, "valence_spin_splitting_coefficient_α_eV_Å": "under 0.05", "conduction_spin_splitting_meV": 1}, "measured": ["Measured on Si0.5Ge0.5 (alloy, amorphous): optical gap 1.43 eV (film, hydrogenated a-Si,Ge:H, about 50 at.% Ge, magnetron sputtered, Tauc plot).", "Measured on Si0.5Ge0.5 (alloy, amorphous): optical gap 1.45 eV (film, hydrogenated a-Si,Ge:H, about 50 at.% Ge, glow discharge, Tauc plot)."], "ground_state": {"method": "r²SCAN", "program": "dft", "energy_above_hull_meV_per_atom": 24, "magnetic_order": "none"}, "notes_on_the_results": {"notes": ["Without the coupling, neither edge is a threefold level that lies clear of the other bands, so no split-off energy is given.", "Spins at the valence edge: the band's two branches lie within 1 meV of each other. Near Γ they have no splitting that is linear in k, or one with a coefficient under 0.05 eV Å.", "Spins at the conduction edge: the band's two branches lie within 1 meV of each other. The edge lies 0.081 Å⁻¹ from L, where time reversal makes them meet, and 21 meV lower than the band there. That is more than the splitting, so the edge has been moved by something else, and no linear coefficient describes it.", "The remaining notes are on the crystal's structure and ground state.", "Another structure of this formula, one from the Materials Project in space group P2_1, lies 16 meV per atom below the crystal.", "At its size, the gap in r²SCAN is typically 20 to 40% too narrow, by our tests, and can be under half the real one."]}, "run_times": {"this_property": ["r²SCAN+SOC single point with band energies (4 atoms, 245 k-points, with a search for the band edges over many further k-points): 7 s on 16 vCPUs (AMD EPYC)."]}}